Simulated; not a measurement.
{"formula": "KTmS2", "space_group": "R-3m", "property": "band gap under pressure", "method": {"name": "r²SCAN, from cells of slightly less and more volume with the shape and atoms relaxed, at 0 K", "program": "our DFT code", "known_error": "In our tests of r²SCAN on nine mostly stiff crystals without moments, the gap's dE/d ln V was on average 1.0 eV from the measured one and its dE/dP 7 meV per GPa, though a soft crystal's error per GPa can be many times that; none of those tests used our PAW files with 4f in the core."}, "notes": ["With 4f held in the core, the band edges are those of the other electrons, and the real crystal may have a 4f level between them.", "The remaining notes are on the crystal's structure and ground state.", "Tm is calculated as trivalent, with its 4f electrons held in the core, so their moment and levels are left out. Its PAW file is pslibrary's, regenerated with an added f projector that was set by agreement with VASP.", "Tm's empty 4f level may really lie below the conduction band, and narrow the gap.", "The gap in r²SCAN is usually too narrow, unless a real 4f level lies inside it."], "structure": {"cell": {"a": 3.977, "c": 21.913}, "sites": [["K", "3a", 0, 0, 0], ["Tm", "3b", 0, 0, 0.5], ["S", "6c", 0, 0, 0.2333]], "relaxed_in": "r²SCAN", "starting_structure": "a measured one from the Crystallography Open Database"}, "values": {"gap_slope_with_pressure_meV_per_GPa": -46.7, "gap_slope_with_log_volume_eV": 2.32, "least_direct_gap_slope_with_log_volume_eV": 2.25, "hydrostatic_bulk_modulus_GPa": 49.6}, "ground_state": {"method": "r²SCAN", "program": "our DFT code", "energy_above_hull_meV_per_atom": 0, "band_gap_eV": 2.76, "magnetic_order_without_4f_moments": "none"}, "notes_on_the_results": {"notes": ["With 2% less and more volume (steps of 0.02 in ln V), and the shape and atoms relaxed, the pressure changes by +1.04 and −0.94 GPa, which is a bulk modulus of 49.6 GPa. Each 1% of volume changes a by 0.30% and c by 0.41%.", "The r²SCAN gap changes by −47 meV when squeezed and by +46 meV when stretched, so dE/d ln V is 2.32 eV and dE/dP is −46.7 meV per GPa.", "The least direct gap changes by −46 meV when squeezed and by +44 meV when stretched, so its dE/d ln V is 2.25 eV and its dE/dP is −45.3 meV per GPa."]}, "run_times": {"this_property": ["Our DFT code, r²SCAN relaxation in a fixed cell, 5 runs (4 atoms, 400 k-points): from 7 s (1 step) to 15 s (3 steps) on 4 vCPUs (AMD EPYC), summing to 50 s.", "Our DFT code, r²SCAN single point with band energies, 3 runs (4 atoms): from 5 s (100 k-points, bands at 39 k-points) to 10 s (108 k-points, bands at 46 k-points) on 4 vCPUs (AMD EPYC), summing to 21 s.", "Together these used 4.7 vCPU-minutes."]}}